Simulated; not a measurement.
{"formula": "AgZnGaS3", "space_group": "Cm", "property": "electronic permittivity and Born charges", "method": {"name": "HSE06 perturbation theory, with the ions held, on the structure from r²SCAN", "program": "dft", "known_error": "In our tests of HSE06 on 19 crystals without moments, the electronic permittivity was typically 2% from the measured one, and at worst 35% too low."}, "notes": ["Those differ slightly, which adds to the error of any difference between the runs, and can by itself fail a check.", "The indices and the reflectance, at normal incidence, hold well below the gap and above the vibrations, and the polarisability is by Clausius and Mossotti's relation. A single permittivity is a mean over directions, and the single index and the reflectance follow from the mean electronic permittivity. The principal indices are listed lowest first, and the birefringence is their spread.", "Tensors have x along a and y in the plane of a and b, and a Born tensor is that of the atom at its site's listed position, with a row for each direction of the field. An element's sites are numbered in the structure's order.", "The structure's stability wasn't tested in HSE06.", "The remaining notes are on the crystal's structure and ground state.", "r²SCAN puts Cu's and Ag's filled d levels too high, so such a compound's gap is typically 0.6 to 1.1 eV too narrow, and can close."], "caution": "Some of these results are doubtful; see the notes after them.", "structure": {"cell": {"a": 12.933, "b": 3.798, "c": 5.666, "beta": 115.86}, "sites": [["Ag", "2a", 0, 0, 0], ["Zn", "2a", 0.3326, 0, 0.3155], ["Ga", "2a", 0.6638, 0, 0.6643], ["S", "2a", 0.1777, 0, 0.4378], ["S", "2a", 0.4986, 0, 0.6981], ["S", "2a", 0.8182, 0, 0.0662]], "relaxed_in": "r²SCAN", "starting_structure": "a calculated one, made by putting other elements into a structure from the Materials Project or the Crystallography Open Database and relaxing it with the learned potential PET-OMat"}, "values": {"electronic_permittivity": 5.6, "refractive_index": 2.37, "principal_refractive_indices": [2.341, 2.371, 2.387], "birefringence": 0.045, "reflectance_below_the_gap": 0.165, "electronic_polarisability_Å3_per_formula_unit": 18.1, "electronic_permittivity_tensor": [[5.64, 0, -0.03], [0, 5.48, 0], [-0.03, 0, 5.67]], "born_charges_e": [{"site": "Ag", "mean": 1.01, "tensor": [[0.99, 0, -0.09], [0, 0.98, 0], [-0.08, 0, 1.06]]}, {"site": "Zn", "mean": 2.1, "tensor": [[2.13, 0, 0.13], [0, 2.0, 0], [-0.12, 0, 2.17]]}, {"site": "Ga", "mean": 2.73, "tensor": [[2.71, 0, 0.08], [0, 2.93, 0], [0.14, 0, 2.55]]}, {"site": "S1", "mean": -2.05, "tensor": [[-1.94, 0, 0.4], [0, -2.53, 0], [0.43, 0, -1.66]]}, {"site": "S2", "mean": -1.84, "tensor": [[-2.36, 0, -0.26], [0, -1.4, 0], [-0.22, 0, -1.76]]}, {"site": "S3", "mean": -1.95, "tensor": [[-1.53, 0, -0.26], [0, -1.97, 0], [-0.16, 0, -2.36]]}]}, "ground_state": {"method": "r²SCAN", "program": "dft", "energy_above_hull_meV_per_atom": 22, "magnetic_order": "none"}, "notes_on_the_results": {"notes": ["The field's k-mesh was a little too coarse. So HSE06's response is corrected by two thirds of the change that r²SCAN shows from that mesh to a converged one, since HSE06's electronic permittivity changed by about that share in our tests. Uncorrected, the mean electronic permittivity is 5.49.", "Where the gap without exact exchange is narrow or closed, as it is here, HSE06's electronic permittivity can be far off."]}, "run_times": {"this_property": ["HSE06 single point (6 atoms, 64 k-points): 19 s on 16 vCPUs (AMD EPYC).", "HSE06 DFPT permittivity and Born charges with their ground state (6 atoms, 64 k-points): 11 min on 16 vCPUs (AMD EPYC).", "r²SCAN DFPT permittivity and Born charges with their ground state (6 atoms, 64 k-points): 82 s on 4 vCPUs (AMD EPYC).", "r²SCAN DFPT permittivity and Born charges with their ground state (6 atoms, 200 k-points, 1,372-point k-mesh for the density and further k-points of its own for the field's response): 51 s on 16 vCPUs (AMD EPYC).", "Together these used 3.3 vCPU-hours."]}}